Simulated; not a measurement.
{"formula": "Ag3Fe(AsO4)2", "space_group": "C2/m", "property": "refractive index and optical absorption", "method": {"name": "r²SCAN+U by independent particles, moved to HSE06's gap, without excitons, local fields, phonons or spin–orbit coupling", "program": "dft", "known_error": "We have no test on magnets, and in our tests on 54 other crystals with direct gaps over 1.2 eV, it missed the refractive index measured below the gap by 3% on average."}, "notes": ["In a magnet one shift for all transitions is crude, and those within an ion's own shell, which colour many such crystals, are missing.", "The onsets share the error of HSE06's gap. In our tests on 44 magnetic insulators of 3d metals, HSE06 missed the measured gap, mostly an edge of absorption, by 0.7 eV on average, and was usually too wide.", "The remaining notes are on the crystal's structure and ground state.", "In our tests on oxides, the gap in r²SCAN with a U missed measured ones by 0.5 eV on average, and was about as often too wide as too narrow.", "r²SCAN+U can choose the wrong magnetic order, or give one to a crystal that really has none."], "structure": {"cell": {"a": 8.837, "b": 5.576, "c": 7.3, "beta": 93.97}, "sites": [["Ag", "2a", 0, 0, 0], ["Ag", "4i", 0.3271, 0, 0.8154], ["Fe", "2c", 0, 0, 0.5], ["As", "4i", 0.3421, 0, 0.3039], ["O", "4i", 0.227, 0, 0.478], ["O", "4i", 0.2414, 0, 0.0998], ["O", "8j", 0.0386, 0.2581, 0.6934]], "relaxed_in": "r²SCAN+U (U = 2.5 eV on Fe)", "starting_structure": "a calculated one, made by putting other elements into a structure from the Materials Project or the Crystallography Open Database and relaxing it with the learned potential PET-OMat"}, "values": {"refractive_index_at_long_wavelengths": 2.04, "electronic_permittivity": 4.18, "refractive_index_at_589_nm": 2.13, "refractive_index_at_589_nm_by_polarisation": {"along b": 2.11, "at 30° from a": 2.12, "at 26° from c": 2.14}, "birefringence_at_long_wavelengths": 0.031, "birefringence_at_589_nm": 0.036, "abbe_number": null, "onset_of_direct_absorption_at_1_per_μm_eV": 2.93, "onset_above_band_gap_eV": 0.46, "onset_of_direct_absorption_at_10_per_μm_eV": 3.58, "direct_absorption_at_589_nm_per_μm": 0, "efficiency_of_an_ideal_solar_cell_0.5_μm_thick_by_direct_absorption_percent": 5.0}, "ground_state": {"method": "r²SCAN+U", "program": "dft", "energy_above_hull_meV_per_atom": 6, "magnetic_order": "antiferromagnetic"}, "notes_on_the_results": {"notes": ["Every transition is moved up by 1.19 eV, which makes the least direct gap 2.64 eV, as in HSE06. The band gap in HSE06 is 2.46 eV, and without phonons nothing is absorbed between the two.", "The transition across r²SCAN+U's least direct gap is forbidden or nearly so: its Kane energy 2|p|²/m is under 0.01 eV. The first transition at that point whose mean Kane energy is 1 eV or more lies 2.54 eV higher.", "Some polarisation reaches 1 per μm at 2.90 eV, and at 3.04 eV all of them do, a spread of 0.15 eV. The first polarisation lies at 6° from a and the last at 6° from b, 84° apart.", "Up to 10 eV, the mean ε₂, smoothed, has peaks of 0.47 at 3.1 eV, 2.3 at 3.8 eV, 2.2 at 4.5 eV and 3.3 at 6.7 eV.", "The mean index rises by 0.0798 from 656 to 486 nm, for an Abbe number of 14.1, which doesn't count, since the crystal absorbs at or near those wavelengths.", "Sunlight (AM1.5G) offers 6.7 mA/cm² above the band gap of 2.46 eV, of which a film 500 nm thick on a mirror, with no reflection at its front, absorbs 2.5 by direct transitions. With only the radiative loss of a perfect absorber with that gap, a film's efficiency would be 5.0%."]}, "run_times": {"this_property": ["HSE06 single point with band energies (28 atoms, 24 k-points, bands at 5 k-points, spin-polarised): 90 s on 16 vCPUs (AMD EPYC).", "r²SCAN+U single point with independent-particle optics, 2 runs (28 atoms, 128 k-points, spin-polarised): 74 s (1 k-point for the optics, 46 empty bands) and 65 min (90 empty bands) on 16 vCPUs (AMD EPYC).", "Together these used 18 vCPU-hours."]}}